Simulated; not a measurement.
{"material": "amorphous SiO₂/largely crystalline HfO₂ with an oxide layer of 75% Ga and 25% Sn", "family": "dipole layers between amorphous silica and largely crystalline hafnia", "design": {"dopant": "Ga", "codopant": "Sn", "share": 25}, "added_cations_1e14_per_cm2": {"Ga": 5.44, "Sn": 1.81}, "method": "Learned potentials made this structure. NEP89 quenched the two films, and PET-MAD relaxed them, and then, with every mass set to 25 u, melted the middle of the stack at 5000 K, held it at 3200 K for 4.5 ps, cooled it to 1400 K in 9 ps and then to 100 K, and relaxed it. r²SCAN at 500 eV (PAW, Γ point, dipole correction) then relaxed it for up to 12 steps, towards 0.12 eV/Å. Atoms tagged 0 stayed where the potentials put them, and those tagged 2 moved as one body. The undoped stacks' and crystalline oxides' values were calculated beforehand in the DFT code, with the same PAW files. A threshold shift is the vacuum step of a blank, which is the same stack with a layer of HfO₂, less this stack's.", "check_against_measurements": "This method missed its check: for six elements, differences between mean shifts were 0.32 V off, where 0.25 was allowed and predicting no change gives 0.44. That supports a large change's direction, and not its size. The other quantities are unchecked. No measured shift was compared for Ga. No measured shift was compared for Sn.", "limits": "There is no silicon channel, gate metal or fixed charge, and the layer was put at the interface by hand. The potentials have no explicit long-range electrostatics. PET-MAD's energies favour large dipoles more than r²SCAN's do, so it probably exaggerates differences between layers. The slab's free faces can set its gap. The melt's height is fixed by an assumed volume for each oxide, which the added thickness mostly repeats.", "note": "This is one small glass. Its step scatters from glass to glass by 0.6 to 1.2 V, depending on the layer, so only the mean of many is a prediction. A state's shares are as the DFT code divides it among the atoms, and another division would give other shares.", "zero_of_the_shifts": "The blank only adds HfO₂ to HfO₂, which should shift nothing, yet its vacuum step lies 0.26 ± 0.05 V from that of the stack with no layer, for an unknown cause. So the zero of these shifts is unsure by about that much, and those from the blank were mostly more negative than the measured ones.", "threshold_shift_of_all_cells_V": {"mean": 0.078, "standard_error": 0.067, "cells": 119, "mean_from_the_stack_with_no_layer": 0.344}, "r2SCAN": {"vacuum_step_hafnia_less_silica_eV": -2.478, "slab_gap_eV": 2.366, "highest_filled_state_shares": {"Si": 0.04, "O": 0.95, "Hf": 0.0, "Ga": 0.01, "Sn": 0.0}, "lowest_empty_state_shares": {"Si": 0.02, "O": 0.56, "Hf": 0.09, "Ga": 0.05, "Sn": 0.28}, "threshold_shift_V": 0.851, "largest_force_left_eV_per_angstrom": 0.111, "dopants": {"Ga": {"effective_coordination_number": 4.15, "oxygen_bond_angstrom": 1.883, "share_of_its_oxygens_on_Si": 0.26, "share_of_its_oxygens_on_Hf": 0.7}, "Sn": {"effective_coordination_number": 4.95, "oxygen_bond_angstrom": 2.035, "share_of_its_oxygens_on_Si": 0.33, "share_of_its_oxygens_on_Hf": 0.67}}, "Si_O_Si_bridges": 43, "oxygens_on_one_Si": 10, "O_O_bonds": 0}, "structure_from_the_learned_potentials": {"cell_angstrom": [10.5, 10.5, 29.0], "elements": "Si Si O O Si O O Si O Si Si Si O O O O Si Si O O O O Si O O O O O Si O Si O O O O O Si O Si O Si O O O O O O O O O Si O Si Si Si Si O Si O O O O O Si Si O O O O O O Si O O O O O O Hf O O O O O Hf O O Hf O Hf O O Hf O O O Hf Hf O Hf Hf O O Hf O O O O Hf Hf O Hf Hf Hf O O O O Hf O O O O O O O Hf O Hf Hf O O Hf O O O O Hf Hf Hf O Hf O O Ga O O O Ga Ga O O O O Ga Ga O O Sn O O Ga O O Sn", "tags": "100111101110010111010010101001011010100111000111111010001110000100111010112212212112222221111121121222211212222121211112221111112122212121211122111111111111111111111", "positions_angstrom": [[5.22, 4.143, 13.911], [10.06, 7.42, 6.363], [2.42, 7.739, 7.501], [3.581, 8.031, 9.796], [9.833, 4.363, 13.174], [0.694, 3.267, 9.615], [6.437, 5.56, 10.255], [6.4, 3.985, 6.909], [4.733, 1.263, 10.567], [2.704, 2.596, 13.308], [7.71, 3.177, 15.263], [7.18, 6.887, 6.056], [9.618, 8.591, 7.414], [3.482, 1.24, 12.921], [2.889, 2.609, 8.425], [0.556, 9.499, 10.016], [0.962, 3.701, 11.119], [7.385, 4.37, 9.691], [6.654, 5.325, 5.966], [2.304, 3.293, 11.886], [2.307, 5.9, 5.705], [6.117, 7.909, 5.326], [5.067, 5.288, 11.076], [0.992, 3.598, 6.899], [4.133, 4.435, 10.054], [8.722, 7.001, 5.497], [9.797, 7.284, 10.299], [6.251, 1.048, 8.473], [8.091, 9.01, 7.779], [5.5, 4.409, 12.366], [3.432, 8.661, 8.351], [2.236, 0.708, 10.67], [2.578, 0.958, 20.072], [0.709, 1.144, 8.347], [6.802, 2.977, 10.237], [4.889, 4.062, 7.479], [9.779, 5.802, 10.861], [2.571, 5.163, 8.18], [4.986, 8.916, 5.951], [4.401, 6.643, 11.71], [1.543, 0.109, 9.324], [9.061, 9.039, 12.002], [0.806, 8.001, 5.459], [0.138, 6.085, 7.124], [6.625, 2.439, 6.328], [6.289, 3.094, 14.498], [7.157, 0.647, 11.139], [8.905, 4.766, 10.035], [10.198, 3.242, 12.068], [0.838, 5.332, 11.013], [4.563, 8.162, 11.08], [2.778, 10.134, 8.344], [10.395, 8.546, 11.13], [1.266, 2.675, 8.234], [3.678, 4.028, 8.545], [6.469, 0.862, 6.848], [6.083, 8.358, 10.733], [3.638, 0.516, 11.485], [0.58, 1.37, 16.712], [7.447, 4.266, 8.108], [7.717, 10.283, 6.792], [4.834, 8.659, 7.557], [3.55, 8.438, 5.264], [6.275, 1.443, 10.073], [1.484, 5.181, 6.954], [7.299, 7.582, 7.542], [1.472, 2.3, 14.284], [8.189, 9.469, 9.275], [8.786, 3.867, 14.254], [5.354, 0.035, 5.923], [3.965, 9.458, 11.874], [2.321, 7.546, 5.886], [2.485, 4.649, 19.96], [10.26, 1.071, 19.378], [3.648, 4.466, 23.685], [6.093, 7.96, 23.732], [7.522, 2.5, 18.359], [6.413, 6.209, 21.92], [7.53, 0.961, 22.2], [2.08, 2.75, 18.303], [3.692, 6.205, 21.724], [7.814, 8.039, 19.866], [2.56, 7.97, 20.088], [8.947, 9.708, 21.723], [7.53, 4.46, 22.206], [8.901, 7.961, 23.681], [3.647, 0.961, 23.675], [2.281, 7.958, 22.202], [6.088, 0.956, 23.725], [1.333, 4.691, 18.172], [4.972, 7.818, 16.196], [10.375, 7.973, 19.958], [9.115, 9.671, 19.548], [5.506, 9.796, 18.099], [8.894, 0.963, 23.677], [7.528, 4.381, 16.378], [3.671, 6.064, 16.182], [10.195, 6.208, 23.309], [9.74, 7.034, 14.798], [2.281, 4.46, 22.206], [4.946, 9.706, 23.304], [6.412, 2.711, 21.918], [1.167, 9.709, 21.922], [6.433, 4.297, 18.405], [5.055, 1.101, 19.724], [6.092, 4.456, 23.736], [5.224, 5.562, 14.793], [8.94, 2.714, 21.724], [4.944, 6.207, 23.312], [2.278, 0.96, 22.205], [3.691, 2.716, 21.726], [9.158, 6.244, 19.664], [7.533, 7.958, 22.206], [3.827, 2.772, 19.517], [1.162, 6.208, 21.915], [5.175, 5.96, 17.844], [10.459, 6.474, 17.88], [5.046, 7.896, 19.58], [9.03, 2.678, 19.68], [8.899, 4.466, 23.682], [3.694, 9.706, 21.72], [1.161, 2.709, 21.915], [7.82, 6.061, 18.212], [2.439, 9.81, 18.177], [9.423, 9.76, 14.814], [10.219, 4.36, 19.446], [1.255, 8.115, 18.498], [2.434, 4.456, 16.383], [10.194, 9.708, 23.311], [3.965, 6.196, 19.652], [0.843, 7.956, 23.732], [0.837, 0.96, 23.734], [4.943, 2.709, 23.311], [5.068, 4.493, 19.974], [0.842, 4.456, 23.732], [7.777, 4.437, 20.113], [3.65, 7.959, 23.674], [3.979, 9.801, 19.564], [10.192, 2.709, 23.309], [6.27, 7.893, 17.887], [2.484, 7.091, 14.999], [9.386, 0.26, 16.417], [6.417, 9.707, 21.912], [8.94, 6.211, 21.724], [6.175, 7.276, 14.9], [7.83, 0.809, 20.152], [0.729, 4.87, 13.869], [4.955, 3.063, 17.893], [1.408, 0.976, 18.445], [8.679, 8.453, 13.862], [0.934, 8.062, 12.315], [7.548, 7.369, 16.189], [3.727, 3.591, 14.091], [2.59, 6.487, 17.985], [1.128, 3.022, 15.878], [7.507, 9.411, 10.913], [8.246, 1.776, 15.772], [7.974, 10.157, 17.843], [0.986, 6.817, 13.822], [6.981, 7.988, 13.5], [10.358, 4.21, 16.656], [6.587, 0.816, 18.64], [9.238, 5.711, 12.421], [10.352, 9.415, 17.825], [8.995, 5.88, 16.427]]}, "structure_after_r2SCAN": {"cell_angstrom": [10.5, 10.5, 29.0], "elements": "Si Si O O Si O O Si O Si Si Si O O O O Si Si O O O O Si O O O O O Si O Si O O O O O Si O Si O Si O O O O O O O O O Si O Si Si Si Si O Si O O O O O Si Si O O O O O O Si O O O O O O Hf O O O O O Hf O O Hf O Hf O O Hf O O O Hf Hf O Hf Hf O O Hf O O O O Hf Hf O Hf Hf Hf O O O O Hf O O O O O O O Hf O Hf Hf O O Hf O O O O Hf Hf Hf O Hf O O Ga O O O Ga Ga O O O O Ga Ga O O Sn O O Ga O O Sn", "tags": "100111101110010111010010101001011010100111000111111010001110000100111010112212212112222221111121121222211212222121211112221111112122212121211122111111111111111111111", "positions_angstrom": [[5.082, 4.387, 13.95], [10.06, 7.42, 6.363], [2.42, 7.739, 7.501], [3.551, 8.077, 9.813], [9.724, 4.494, 13.173], [0.675, 3.279, 9.615], [6.391, 5.611, 10.239], [6.4, 3.985, 6.909], [4.712, 1.305, 10.581], [2.632, 2.718, 13.325], [7.578, 3.512, 15.336], [7.18, 6.887, 6.056], [9.618, 8.591, 7.414], [3.419, 1.359, 12.936], [2.889, 2.609, 8.425], [0.541, 9.542, 10.002], [0.88, 3.771, 11.109], [7.337, 4.413, 9.685], [6.654, 5.325, 5.966], [2.212, 3.378, 11.897], [2.307, 5.9, 5.705], [6.117, 7.909, 5.326], [5.022, 5.351, 11.07], [0.992, 3.598, 6.899], [4.111, 4.452, 10.062], [8.722, 7.001, 5.497], [9.722, 7.372, 10.283], [6.251, 1.048, 8.473], [8.091, 9.01, 7.779], [5.453, 4.53, 12.406], [3.432, 8.661, 8.351], [2.218, 0.749, 10.67], [2.434, 1.386, 20.118], [0.709, 1.144, 8.347], [6.732, 3.032, 10.231], [4.889, 4.062, 7.479], [9.718, 5.891, 10.836], [2.571, 5.163, 8.18], [4.986, 8.916, 5.951], [4.359, 6.707, 11.712], [1.551, 0.126, 9.32], [9.031, 9.154, 12.004], [0.806, 8.001, 5.459], [0.138, 6.085, 7.124], [6.625, 2.439, 6.328], [6.123, 3.385, 14.658], [7.15, 0.711, 11.129], [8.848, 4.818, 10.057], [10.117, 3.361, 12.093], [0.767, 5.399, 10.983], [4.523, 8.231, 11.095], [2.778, 10.134, 8.344], [10.338, 8.626, 11.108], [1.266, 2.675, 8.234], [3.678, 4.028, 8.545], [6.469, 0.862, 6.848], [6.043, 8.414, 10.742], [3.606, 0.594, 11.51], [0.428, 1.803, 16.752], [7.447, 4.266, 8.108], [7.717, 10.283, 6.792], [4.834, 8.659, 7.557], [3.55, 8.438, 5.264], [6.248, 1.486, 10.064], [1.484, 5.181, 6.954], [7.299, 7.582, 7.542], [1.414, 2.477, 14.341], [8.181, 9.474, 9.275], [8.635, 4.049, 14.229], [5.354, 0.035, 5.923], [3.939, 9.534, 11.9], [2.321, 7.546, 5.886], [2.33, 5.094, 19.998], [10.113, 1.511, 19.426], [3.509, 4.914, 23.727], [5.955, 8.408, 23.774], [7.323, 2.942, 18.43], [6.274, 6.656, 21.962], [7.391, 1.409, 22.242], [1.925, 3.176, 18.385], [3.554, 6.653, 21.766], [7.682, 8.471, 19.925], [2.421, 8.396, 20.117], [8.808, 10.156, 21.766], [7.392, 4.908, 22.248], [8.762, 8.409, 23.723], [3.508, 1.409, 23.718], [2.143, 8.406, 22.244], [5.95, 1.404, 23.767], [1.181, 5.081, 18.186], [4.836, 8.162, 16.17], [10.24, 8.396, 20.001], [8.974, 10.102, 19.597], [5.366, 10.196, 18.12], [8.756, 1.411, 23.719], [7.435, 4.782, 16.389], [3.53, 6.404, 16.198], [10.056, 6.656, 23.351], [9.624, 7.307, 14.791], [2.143, 4.908, 22.248], [4.808, 10.154, 23.346], [6.273, 3.159, 21.96], [1.028, 10.157, 21.964], [6.261, 4.739, 18.47], [4.907, 1.53, 19.716], [5.953, 4.904, 23.778], [5.05, 5.847, 14.782], [8.802, 3.162, 21.766], [4.805, 6.655, 23.354], [2.14, 1.408, 22.247], [3.553, 3.164, 21.768], [8.984, 6.683, 19.697], [7.394, 8.406, 22.248], [3.67, 3.201, 19.564], [1.024, 6.656, 21.957], [5.003, 6.374, 17.88], [10.281, 6.901, 17.904], [4.896, 8.315, 19.59], [8.869, 3.11, 19.719], [8.76, 4.914, 23.724], [3.556, 10.154, 21.762], [1.023, 3.157, 21.957], [7.63, 6.507, 18.251], [2.285, 10.236, 18.23], [9.24, 10.07, 14.872], [10.055, 4.778, 19.441], [1.106, 8.526, 18.538], [2.303, 4.802, 16.394], [10.055, 10.156, 23.353], [3.8, 6.622, 19.686], [0.705, 8.404, 23.774], [0.699, 1.408, 23.776], [4.805, 3.157, 23.353], [4.93, 4.932, 20.043], [0.703, 4.904, 23.774], [7.641, 4.889, 20.156], [3.512, 8.407, 23.716], [3.836, 10.223, 19.593], [10.054, 3.157, 23.351], [6.093, 8.283, 17.87], [2.322, 7.352, 14.991], [9.277, 0.625, 16.448], [6.279, 10.155, 21.954], [8.802, 6.659, 21.766], [6.04, 7.575, 14.886], [7.677, 1.242, 20.194], [0.591, 5.01, 13.938], [4.748, 3.562, 17.932], [1.255, 1.41, 18.472], [8.584, 8.753, 13.864], [0.888, 8.137, 12.28], [7.415, 7.734, 16.186], [3.606, 3.785, 14.085], [2.42, 6.88, 17.993], [1.001, 3.425, 15.81], [7.459, 9.472, 10.893], [8.098, 2.135, 15.917], [7.852, 10.586, 17.896], [0.848, 6.96, 13.82], [6.891, 8.26, 13.5], [10.236, 4.628, 16.644], [6.452, 1.221, 18.654], [9.19, 5.852, 12.407], [10.214, 9.836, 17.876], [8.863, 6.272, 16.462]]}, "run_times": ["melt and quench of 2 cells with the learned potential PET-MAD, 64 runs (165 atoms): 4,170 to 7,216 s each on 4 vCPUs (AMD EPYC).", "r²SCAN relaxation, 128 runs (165 atoms): 129 to 1,462 s each on 16 vCPUs (AMD EPYC, Intel Xeon).", "HSE06 single point, 4 runs (165 atoms): 573 to 1,313 s each on 16 vCPUs (AMD EPYC, Intel Xeon)."]}